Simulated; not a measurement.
{"formula": "Cs3NaHg2F8", "space_group": "P-3m1", "property": "refractive index and optical absorption", "method": {"name": "r²SCAN by independent particles, moved to HSE06's gap, without excitons, local fields, phonons or spin–orbit coupling", "program": "dft", "known_error": "In our tests on 54 crystals with direct gaps over 1.2 eV, it missed the refractive index measured below the gap by 3% on average, while Abbe numbers were about a quarter too high, and absorption near the edge was often only half the measured."}, "notes": ["If p, d or f levels of Hg form a band edge, spin–orbit coupling mixes them, which can brighten a weak or forbidden transition, though not one that parity forbids, and can shrink the spread between polarisations.", "The onsets rest on HSE06's gap, which is too narrow in such halides, and leave out excitons, which lower a real edge and so take back part of that error. In our tests on five, that gap lay from 1.5 eV under the measured edge of absorption to 0.3 above it.", "The remaining notes are on the crystal's structure and ground state.", "The gap of a halide in r²SCAN is typically 25 to 35% too narrow, by our tests."], "caution": "Some of these results are doubtful; see the notes after them.", "structure": {"cell": {"a": 6.264, "c": 8.602}, "sites": [["Cs", "1a", 0, 0, 0], ["Cs", "2d", "1/3", "2/3", 0.3801], ["Na", "1b", 0, 0, 0.5], ["Hg", "2d", "1/3", "2/3", 0.81], ["F", "2d", "1/3", "2/3", 0.0523], ["F", "6i", 0.1633, 0.8367, 0.6701]], "relaxed_in": "r²SCAN", "starting_structure": "a calculated one from the Alexandria database"}, "values": {"refractive_index_at_long_wavelengths": 1.55, "electronic_permittivity": 2.41, "refractive_index_at_589_nm": 1.57, "refractive_index_at_589_nm_by_polarisation": {"across c": 1.55, "along c": 1.61}, "birefringence_at_long_wavelengths": 0.054, "birefringence_at_589_nm": 0.059, "abbe_number": 45, "onset_of_direct_absorption_at_1_per_μm_eV": 4.77, "onset_above_band_gap_eV": 0.07, "onset_of_direct_absorption_at_10_per_μm_eV": 5.51, "direct_absorption_at_589_nm_per_μm": 0, "efficiency_of_an_ideal_solar_cell_0.5_μm_thick_by_direct_absorption_percent": 0.0}, "ground_state": {"method": "r²SCAN", "program": "dft", "energy_above_hull_meV_per_atom": 85, "magnetic_order": "none"}, "notes_on_the_results": {"notes": ["Every transition is moved up by 1.33 eV, which makes the least direct gap 4.74 eV, as in HSE06. The band gap in HSE06 is 4.71 eV, and without phonons nothing is absorbed between the two.", "The transition across r²SCAN's least direct gap, at Γ, is weak: its Kane energy 2|p|²/m is 0.90 eV, as a mean over polarisations (1.4 across c and 0.00 along c). That is summed over the 4 transitions within about 0.03 eV of the lowest. No transition at that point up to 3.0 eV higher has a mean Kane energy of 1 eV.", "Some polarisation reaches 1 per μm at 4.76 eV, and at 4.94 eV all of them do, a spread of 0.18 eV. By axis, it is first reached at 4.76 eV across c and 4.94 eV along c.", "Up to 12 eV, the mean ε₂, smoothed by 0.1 eV, has peaks of 1.7 at 5.9 eV, 0.58 at 7.4 eV, 2.3 at 10.2 eV and 1.7 at 11.0 eV.", "Spin–orbit coupling, which is left out, narrows the least direct gap by 0.09 eV, and may move the onsets by as much."]}, "run_times": {"this_property": ["HSE06 single point with band energies (14 atoms, 18 k-points, bands at 2 k-points): 8 s on 16 vCPUs (AMD EPYC).", "r²SCAN single point with independent-particle optics (14 atoms, 72 k-points, 122 bands, k·p interpolation between the k-points): 48 s on 4 vCPUs (Intel Xeon).", "r²SCAN single point with independent-particle optics (14 atoms, 72 k-points, 1 k-point for the optics, 27 empty bands): 22 s on 4 vCPUs (Intel Xeon).", "Together these used 6.8 vCPU-minutes."]}}